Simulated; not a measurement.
{"formula": "Ni14AlSi", "space_group": "P4/mmm", "property": "magnetic ground state among collinear orders", "method": {"name": "r²SCAN", "program": "dft", "known_error": "On metals of V to Ni other than oxides and halides in our tests, it told rightly whether a magnet has a net moment or is an antiferromagnet in 82 of 96, made strong magnets' net moments 14% too large on average, and gave moments to 13 of 22 that have no magnetic order. Its competing phases and elements may have used any of our builds. Put on one zero, their energies agreed within 0.13 meV per atom in nine of ten, but about one magnetic run in fifty ended in another state."}, "notes": ["The moments are spins alone, and a site's is that within a sphere whose radius is about 0.4 of its atom's shortest bond.", "A label such as Ni1 counts that element's sites, in the structure's order.", "Moments that are too large can reverse the polarisation's sign, as they do in iron.", "In our tests r²SCAN made most magnetic metals' net moments too large, a few by over half. A weak moment can be several times too large, and even a large one may not be real."], "caution": "Some of these results are doubtful; see the notes after them.", "structure": {"cell": {"a": 4.945, "c": 6.954}, "sites": [["Ni", "1a", 0, 0, 0], ["Ni", "1c", 0.5, 0.5, 0], ["Ni", "2e", 0, 0.5, 0.5], ["Ni", "2f", 0, 0.5, 0], ["Ni", "8r", 0.2524, 0.2524, 0.2487], ["Al", "1b", 0, 0, 0.5], ["Si", "1d", 0.5, 0.5, 0.5]], "relaxed_in": "r²SCAN", "starting_structure": "a calculated one from the Alexandria database"}, "values": {"magnetic_order": "ferromagnetic", "kind_of_order_is_decided_in_this_method": true, "net_moment_μB_per_formula_unit": 7.87, "magnetisation_T": 0.54, "site_moments_μB": {"Ni1": 0.84, "Ni2": 0.89, "Ni3": 0.4, "Ni4": 0.75, "Ni5": 0.58, "Al": -0.04}, "spin_polarisation_at_fermi_level_percent": -74, "list_of_orders": [{"order": "parallel spins", "energy_meV_per_magnetic_atom": 0}, {"order": "no moments", "energy_meV_per_magnetic_atom": 54}]}, "ground_state": {"method": "r²SCAN", "program": "dft", "energy_above_hull_meV_per_atom": 32}, "notes_on_the_results": {"notes": ["By their coarse meshes of k-points, the list's energies can be several meV off.", "The polarisation is averaged over about 0.1 eV, and is negative since it favours the minority spin.", "This is the lowest state found from 13 collinear starts. The list's distances and energies, per magnetic atom, are from rougher runs with fewer k-points, on the structure relaxed from parallel spins. With the two compared states relaxed and with the full k-points, the best other state lies 54 meV per magnetic atom higher. The atoms that count as magnetic here are 6/7 of the Ni."]}}